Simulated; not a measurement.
{"series": "XPS lines: H at the O vacancy of amorphous HfO₂ in a stack of amorphous HfO₂ on amorphous InGaZn₄O₇, by its depth at interface 1, amorphous InGaZn₄O₇ under amorphous HfO₂", "what_changes": "its depth, and with it the local bonds and strain, which differ from site to site. The atom with the hole differs too, as each member says", "about": "These values are gathered from the members' own records, and the series may have further members that aren't given here. A pair of members is compared in the methods that have both. The methods disagree on it if two put it in opposite orders, each by more than any stated margin, and it's otherwise too close to tell if one is within that margin. Signs are counted likewise. A percentage is null where the mean size is within the margin. Agreement between methods doesn't show that they're right.", "quantities": [{"quantity": "the change that the defect makes in an atom's Hf 4f binding energy, in eV, with the defect in charge +3", "methods_and_checks": ["XPS binding energies by ΔSCF in VASP 6.6.1, with plane waves to 420 eV and PAW potentials, in the screened hybrid HSE06, the meta-GGA r²SCAN and the GGA PBEsol, each self-consistent. A binding energy is the total energy with one core electron taken from one atom, less the ground state's, with the atoms held. The valence electrons relax about the hole. The hole is spherical and has no spin, and the other core electrons are frozen, so there are no multiplets, spin–orbit splittings, satellites or widths. The structures were relaxed beforehand in our DFT code's HSE06. The runs have the one k-point (¼, ¼, ¼). The electron leaves the cell, and the hole's periodic images are removed by this study's own solution of Komsa and Pasquarello's model, with the layers' calculated optical permittivities. That leaves a lone hole at its nearest interface, with the thick layer on each side going on for ever, and with any layer of under 8.5 Å between them as it is. No layer has free carriers. The defect has the lowest form that a search found near its site, from starts that were built by rule or proposed by learned potentials. It's named as it was built, and its bonds show what it became. Only a few of the added and near atoms have a hole. Most near ones were picked for a bond to an added atom or for the largest change of their potential in our DFT code, so they aren't typical. Each charge has the spin that a search for lower electronic states found in our DFT code, and keeps it with the hole. Of the charges that stayed at the defect, those given are up to three that HSE06 has lowest as the Fermi level crosses the upper half of the gap of amorphous InGaZn₄O₇, with the one at its top, and the neutral one of a bare O vacancy. None under −4 was tried, and those over +4 only for some impurities and added protons. The defect's own images are removed by that model too, with static permittivities, and its cell is lined up with the clean stack at the far atoms. Each binding energy is calculated as a difference from the same line in a gas. A shift uses no measured value. The valence edge of amorphous InGaZn₄O₇ is its bulk's, at the layer's middle in the clean stack, in each functional's own bands, and a crystal's includes spin–orbit coupling. Its distance from this cell's last filled level is our DFT code's, with r²SCAN's for PBEsol. A measurement from the Fermi level is higher by that level's height over the edge. Against measurements, this study's HSE06 values (r²SCAN's at metals) were off on average by 0.32 eV (28.4%) in 55 shifts of atoms at interfaces or defects (with the right sign in 50 of the 51 of 0.3 eV or more), 0.33 eV (12.1%) in 16 shifts between layers (with the right sign in 16 of the 16 of 0.3 eV or more) and 0.42 eV (42% of a typical shift of 1 eV) in 38 lines counted from another element's or from a metal's Fermi level. Our marks are 25% with nine right signs in ten for each of the first two groups, and 0.5 eV for the third. By those, the first misses. Without GeO₂'s values, whose miss led us to change Ge's PAW file, the first group was 0.29 eV (26.6%) off, and the first misses. 49 more measured values have no calculated one. A measured peak's assignment to a bonding is itself often inferred, and some were measured on another shell, as Ga's and Ge's 3d. As a test of the frozen core, HSE06's shifts between gas molecules were set against all-electron ΔSCF in PySCF: Hf 4f was, on average over 3 shifts, 0.29 eV (21%) too large. Each value is one atom's, in one small model, and atoms of one bonding differ by a few tenths of an eV in a glass. The core is frozen but for the hole."], "members": [{"member": "a vacancy of O, with H (built at O191), 1.0 Å into the amorphous HfO₂ from interface 1: Hf167, 2.5 Å from the defect's centre, with bonds to six O", "note": "With the defect in charge +3, the passivant has left the vacancy's neighbours, and bonds only to O241; the vacancy has moved or spread from the site that is named; O241 lies 1.5 Å from its own site in the clean stack; H264 lies 1.7 Å from the site of O191, on which it was put; 19 bonds beyond the defect's own atoms have formed or broken, so the changes include a rearrangement of the stack.", "r²SCAN": 0.4}, {"member": "a vacancy of O, with H (built at O96), 5.1 Å into the amorphous HfO₂ from interface 1: Hf176, 4.2 Å from the defect's centre, with bonds to six O", "note": "With the defect in charge +3, the defect has rebonded, and left the site at which it was built; the passivant has left the vacancy's neighbours, and bonds only to O262; the vacancy has moved or spread from the site that is named; H264 lies 2.8 Å from the site of O96, on which it was put; O125 has moved onto the site of O96; 19 bonds beyond the defect's own atoms have formed or broken, so the changes include a rearrangement of the stack.", "PBEsol": 0.3}]}, {"quantity": "the change that the defect makes in an atom's O 1s binding energy, in eV, with the defect in charge +3", "methods_and_checks": ["XPS binding energies by ΔSCF in VASP 6.6.1, with plane waves to 420 eV and PAW potentials, in the screened hybrid HSE06, the meta-GGA r²SCAN and the GGA PBEsol, each self-consistent. A binding energy is the total energy with one core electron taken from one atom, less the ground state's, with the atoms held. The valence electrons relax about the hole. The hole is spherical and has no spin, and the other core electrons are frozen, so there are no multiplets, spin–orbit splittings, satellites or widths. The structures were relaxed beforehand in our DFT code's HSE06. The runs have the one k-point (¼, ¼, ¼). The electron leaves the cell, and the hole's periodic images are removed by this study's own solution of Komsa and Pasquarello's model, with the layers' calculated optical permittivities. That leaves a lone hole at its nearest interface, with the thick layer on each side going on for ever, and with any layer of under 8.5 Å between them as it is. No layer has free carriers. The defect has the lowest form that a search found near its site, from starts that were built by rule or proposed by learned potentials. It's named as it was built, and its bonds show what it became. Only a few of the added and near atoms have a hole. Most near ones were picked for a bond to an added atom or for the largest change of their potential in our DFT code, so they aren't typical. Each charge has the spin that a search for lower electronic states found in our DFT code, and keeps it with the hole. Of the charges that stayed at the defect, those given are up to three that HSE06 has lowest as the Fermi level crosses the upper half of the gap of amorphous InGaZn₄O₇, with the one at its top, and the neutral one of a bare O vacancy. None under −4 was tried, and those over +4 only for some impurities and added protons. The defect's own images are removed by that model too, with static permittivities, and its cell is lined up with the clean stack at the far atoms. Each binding energy is calculated as a difference from the same line in a gas, and put on an absolute scale by the measured O 1s at 539.9 eV in H₂O (as given in Huang, J. Chem. Theory Comput., 20, 7990, 2024). A shift uses no measured value. The valence edge of amorphous InGaZn₄O₇ is its bulk's, at the layer's middle in the clean stack, in each functional's own bands, and a crystal's includes spin–orbit coupling. Its distance from this cell's last filled level is our DFT code's, with r²SCAN's for PBEsol. A measurement from the Fermi level is higher by that level's height over the edge. Against measurements, this study's HSE06 values (r²SCAN's at metals) were off on average by 0.32 eV (28.4%) in 55 shifts of atoms at interfaces or defects (with the right sign in 50 of the 51 of 0.3 eV or more), 0.33 eV (12.1%) in 16 shifts between layers (with the right sign in 16 of the 16 of 0.3 eV or more) and 0.42 eV (42% of a typical shift of 1 eV) in 38 lines counted from another element's or from a metal's Fermi level. Our marks are 25% with nine right signs in ten for each of the first two groups, and 0.5 eV for the third. By those, the first misses. Without GeO₂'s values, whose miss led us to change Ge's PAW file, the first group was 0.29 eV (26.6%) off, and the first misses. 49 more measured values have no calculated one. A measured peak's assignment to a bonding is itself often inferred, and some were measured on another shell, as Ga's and Ge's 3d. Of the shifts in the first two groups, O's 12 were 0.50 eV (32.1%) off. As a test of the frozen core, HSE06's shifts between gas molecules were set against all-electron ΔSCF in PySCF: O 1s was, on average over 15 shifts, 0.02 eV (1%) off. Each value is one atom's, in one small model, and atoms of one bonding differ by a few tenths of an eV in a glass. The core is frozen but for the hole."], "members": [{"member": "a vacancy of O, with H (built at O191), 1.0 Å into the amorphous HfO₂ from interface 1: O241, bonded to the added H, with bonds to one H, one Hf and one Zn", "note": "With the defect in charge +3, the passivant has left the vacancy's neighbours, and bonds only to O241; the vacancy has moved or spread from the site that is named; O241 lies 1.5 Å from its own site in the clean stack; H264 lies 1.7 Å from the site of O191, on which it was put; 19 bonds beyond the defect's own atoms have formed or broken, so the changes include a rearrangement of the stack."}, {"member": "a vacancy of O, with H (built at O96), 5.1 Å into the amorphous HfO₂ from interface 1: O250, 3.1 Å from the defect's centre, with bonds to three Hf", "note": "With the defect in charge +3, the defect has rebonded, and left the site at which it was built; the passivant has left the vacancy's neighbours, and bonds only to O262; the vacancy has moved or spread from the site that is named; H264 lies 2.8 Å from the site of O96, on which it was put; O125 has moved onto the site of O96; 19 bonds beyond the defect's own atoms have formed or broken, so the changes include a rearrangement of the stack.", "r²SCAN": 0.9}, {"member": "a vacancy of O, with H (built at O96), 5.1 Å into the amorphous HfO₂ from interface 1: O262, bonded to the added H, with bonds to two Hf and one H", "note": "With the defect in charge +3, the defect has rebonded, and left the site at which it was built; the passivant has left the vacancy's neighbours, and bonds only to O262; the vacancy has moved or spread from the site that is named; H264 lies 2.8 Å from the site of O96, on which it was put; O125 has moved onto the site of O96; 19 bonds beyond the defect's own atoms have formed or broken, so the changes include a rearrangement of the stack."}]}]}